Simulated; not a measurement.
{"series": "H replaced by X (9.6 per nm², or 2 for each (1×1) cell of the unreconstructed face), on Si(110), with one H on each top Si atom", "what_changes": "the halogen X", "about": "These values are gathered from the members' own records, and the series may have further members that aren't given here. A pair of members is compared in the methods that have both. The methods disagree on it if two put it in opposite orders, each by more than any stated margin, and it's otherwise too close to tell if one is within that margin. Signs are counted likewise. A percentage is null where the mean size is within the margin. Agreement between methods doesn't show that they're right.", "quantities": [{"quantity": "the mean energy of H(surface) + HX(g) → X(surface) + H₂(g), in eV", "methods_and_checks": ["r²SCAN+rVV10, on the lowest structures that a search on learned potentials and DFT's relaxations found. A mean or a change counts from the starting surface. RPBE, rev-vdW-DF2 and HSE06 are single points on the r²SCAN+rVV10 structures and lattice, and of those only rev-vdW-DF2 has dispersion. The cell keeps the untreated lattice, so a modified layer can be strained. Energies have no zero-point, thermal or spin–orbit terms, and none is a barrier. Against measurements, r²SCAN+rVV10 overbound atoms on metals by a mean 12% of their bonds (28% for halogens), where RPBE erred by 5%, and its shifts of levels were off by 38%. Both missed our marks. No binding energy was checked on a semiconductor."], "members": [{"member": "F", "note": "The added atoms lie on the surface, and break none of its back bonds.", "r²SCAN+rVV10": -0.96, "RPBE": -0.76, "rev-vdW-DF2": -0.91, "HSE06": -0.74}, {"member": "Cl", "note": "The added atoms lie on the surface, and break none of its back bonds.", "r²SCAN+rVV10": -0.62, "RPBE": -0.26, "rev-vdW-DF2": -0.61, "HSE06": -0.37}, {"member": "Br", "note": "Back bonds broken in the cell, besides those of the atoms that were exchanged: 3. Added atoms that lie beneath a neighbour: 0. Atoms other than H, N, O, S and halogens that lie over 1.2 Å from the starting places that they best match: 6 Si (up to 4.0 Å). New bonds among the surface's own atoms: 3 Si–Si.", "r²SCAN+rVV10": -0.64, "RPBE": -0.27, "rev-vdW-DF2": -0.63, "HSE06": -0.36}, {"member": "I", "note": "Back bonds broken in the cell, besides those of the atoms that were exchanged: 3. Added atoms that lie beneath a neighbour: 0. Atoms other than H, N, O, S and halogens that lie over 1.2 Å from the starting places that they best match: 6 Si (up to 4.2 Å). New bonds among the surface's own atoms: 3 Si–Si.", "r²SCAN+rVV10": -0.51, "RPBE": -0.03, "rev-vdW-DF2": -0.51, "HSE06": -0.2}], "agreement": {"margin": 0.03, "all methods": {"on_each_member's_sign": {"agree": 3, "disagree": 0, "too_close_to_tell": 1}, "on_each_pair's_order": {"agree": 5, "disagree": 0, "too_close_to_tell": 1}}, "RPBE against r²SCAN+rVV10": {"on_each_member's_sign": {"agree": 3, "disagree": 0, "too_close_to_tell": 1}, "on_each_pair's_order": {"agree": 5, "disagree": 0, "too_close_to_tell": 1}, "mean_difference": 0.352, "mean_absolute_difference_as_percent_of_the_mean_size": 51.6, "mean_absolute_difference_in_changes_between_members_as_percent_of_their_mean_size": 62.0}, "rev-vdW-DF2 against r²SCAN+rVV10": {"on_each_member's_sign": {"agree": 4, "disagree": 0}, "on_each_pair's_order": {"agree": 5, "disagree": 0, "too_close_to_tell": 1}, "mean_difference": 0.0175, "mean_absolute_difference_as_percent_of_the_mean_size": 2.6, "mean_absolute_difference_in_changes_between_members_as_percent_of_their_mean_size": 10.9}, "HSE06 against r²SCAN+rVV10": {"on_each_member's_sign": {"agree": 4, "disagree": 0}, "on_each_pair's_order": {"agree": 5, "disagree": 0, "too_close_to_tell": 1}, "mean_difference": 0.265, "mean_absolute_difference_as_percent_of_the_mean_size": 38.8, "mean_absolute_difference_in_changes_between_members_as_percent_of_their_mean_size": 21.9}}}, {"quantity": "the rise of the vacuum level over the slab's inside, in eV", "methods_and_checks": [{"for": ["F", "Cl"], "about": "r²SCAN+rVV10, on the lowest structures that a search on learned potentials and DFT's relaxations found. A mean or a change counts from the starting surface. RPBE, rev-vdW-DF2 and HSE06 are single points on the r²SCAN+rVV10 structures and lattice, and of those only rev-vdW-DF2 has dispersion. The cell keeps the untreated lattice, so a modified layer can be strained. Energies have no zero-point, thermal or spin–orbit terms, and none is a barrier. Against measurements, r²SCAN+rVV10 overbound atoms on metals by a mean 12% of their bonds (28% for halogens), where RPBE erred by 5%, and its shifts of levels were off by 38%. Both missed our marks. No binding energy was checked on a semiconductor."}, {"for": ["Br", "I"], "about": "r²SCAN+rVV10, on the lowest structures that a search on learned potentials and DFT's relaxations found. A mean or a change counts from the starting surface. RPBE, rev-vdW-DF2 and HSE06 are single points on the r²SCAN+rVV10 structures and lattice, and of those only rev-vdW-DF2 has dispersion. The cell keeps the untreated lattice, so a modified layer can be strained. Energies have no zero-point, thermal or spin–orbit terms, and none is a barrier. Against measurements, r²SCAN+rVV10 overbound atoms on metals by a mean 12% of their bonds (28% for halogens), where RPBE erred by 5%, and its shifts of levels were off by 38%. Both missed our marks. No binding energy was checked on a semiconductor. A rebuilt layer's shift of levels depends on the structure that its search ended in, which all the methods share. In 76 such layers a second search moved it by a mean 22% (0.24 eV) in r²SCAN+rVV10, and by up to 2 eV, with a change of sign. It moved 78 plain overlayers' shifts by a mean 4%, and seven of those by 0.05 to 0.5 eV."}], "members": [{"member": "F", "r²SCAN+rVV10": 1.73, "RPBE": 1.62, "rev-vdW-DF2": 1.68, "HSE06": 1.85}, {"member": "Cl", "r²SCAN+rVV10": 1.23, "RPBE": 1.13, "rev-vdW-DF2": 1.17, "HSE06": 1.33}, {"member": "Br", "r²SCAN+rVV10": 1.0, "RPBE": 0.88, "rev-vdW-DF2": 0.92, "HSE06": 1.08}, {"member": "I", "r²SCAN+rVV10": 0.62, "RPBE": 0.49, "rev-vdW-DF2": 0.55, "HSE06": 0.68}], "agreement": {"margin": 0.03, "all methods": {"on_each_member's_sign": {"agree": 4, "disagree": 0}, "on_each_pair's_order": {"agree": 6, "disagree": 0}}, "RPBE against r²SCAN+rVV10": {"on_each_member's_sign": {"agree": 4, "disagree": 0}, "on_each_pair's_order": {"agree": 6, "disagree": 0}, "mean_difference": -0.115, "mean_absolute_difference_as_percent_of_the_mean_size": 10.0, "mean_absolute_difference_in_changes_between_members_as_percent_of_their_mean_size": 2.8}, "rev-vdW-DF2 against r²SCAN+rVV10": {"on_each_member's_sign": {"agree": 4, "disagree": 0}, "on_each_pair's_order": {"agree": 6, "disagree": 0}, "mean_difference": -0.065, "mean_absolute_difference_as_percent_of_the_mean_size": 5.7, "mean_absolute_difference_in_changes_between_members_as_percent_of_their_mean_size": 2.8}, "HSE06 against r²SCAN+rVV10": {"on_each_member's_sign": {"agree": 4, "disagree": 0}, "on_each_pair's_order": {"agree": 6, "disagree": 0}, "mean_difference": 0.09, "mean_absolute_difference_as_percent_of_the_mean_size": 7.9, "mean_absolute_difference_in_changes_between_members_as_percent_of_their_mean_size": 5.6}}}, {"quantity": "the energy to take off SiX(g), in eV", "methods_and_checks": ["r²SCAN+rVV10. Each value is one local removal from the lowest structure that a search found, with ligands from within 5 Å. What stays behind was only relaxed, so a value is an upper bound, and can jump by several eV between members with the atom that was within reach and how well its hole heals. All the methods share those structures, so their agreement doesn't make such a jump a trend in etching. None has been checked against a measurement. RPBE, rev-vdW-DF2 and HSE06 are single points on the r²SCAN+rVV10 structures and lattice, and of those only rev-vdW-DF2 has dispersion. The cell keeps the untreated lattice, so a modified layer can be strained. Energies have no zero-point, thermal or spin–orbit terms, and none is a barrier."], "members": [{"member": "F", "note": "Bonds cut: 3 Si–Si. It had 1 of its 1 ligand already.", "r²SCAN+rVV10": 5.37, "RPBE": 4.32, "rev-vdW-DF2": 4.91, "HSE06": 5.06}, {"member": "Cl", "note": "Bonds cut: 3 Si–Si. It had 1 of its 1 ligand already. Its own record lists a doubt.", "r²SCAN+rVV10": 4.86, "RPBE": 3.28, "rev-vdW-DF2": 4.28, "HSE06": 4.54}, {"member": "Br", "note": "Bonds cut: 3 Si–Si. It had 1 of its 1 ligand already. Its own record lists a doubt.", "r²SCAN+rVV10": 5.33, "RPBE": 3.92, "rev-vdW-DF2": 4.8, "HSE06": 4.98}, {"member": "I", "note": "Bonds cut: 3 Si–Si. It had 1 of its 1 ligand already.", "r²SCAN+rVV10": 4.84, "RPBE": 3.08, "rev-vdW-DF2": 4.35, "HSE06": 4.42}], "agreement": {"margin": 0.03, "all methods": {"on_each_member's_sign": {"agree": 4, "disagree": 0}, "on_each_pair's_order": {"agree": 5, "disagree": 1}}, "RPBE against r²SCAN+rVV10": {"on_each_member's_sign": {"agree": 4, "disagree": 0}, "on_each_pair's_order": {"agree": 5, "disagree": 0, "too_close_to_tell": 1}, "mean_difference": -1.45, "mean_absolute_difference_as_percent_of_the_mean_size": 28.4, "mean_absolute_difference_in_changes_between_members_as_percent_of_their_mean_size": 111.7}, "rev-vdW-DF2 against r²SCAN+rVV10": {"on_each_member's_sign": {"agree": 4, "disagree": 0}, "on_each_pair's_order": {"agree": 5, "disagree": 0, "too_close_to_tell": 1}, "mean_difference": -0.515, "mean_absolute_difference_as_percent_of_the_mean_size": 10.1, "mean_absolute_difference_in_changes_between_members_as_percent_of_their_mean_size": 19.4}, "HSE06 against r²SCAN+rVV10": {"on_each_member's_sign": {"agree": 4, "disagree": 0}, "on_each_pair's_order": {"agree": 5, "disagree": 0, "too_close_to_tell": 1}, "mean_difference": -0.35, "mean_absolute_difference_as_percent_of_the_mean_size": 6.9, "mean_absolute_difference_in_changes_between_members_as_percent_of_their_mean_size": 17.5}}}, {"quantity": "the energy to take off SiX₂(g), in eV", "methods_and_checks": ["r²SCAN+rVV10. Each value is one local removal from the lowest structure that a search found, with ligands from within 5 Å. What stays behind was only relaxed, so a value is an upper bound, and can jump by several eV between members with the atom that was within reach and how well its hole heals. All the methods share those structures, so their agreement doesn't make such a jump a trend in etching. None has been checked against a measurement. RPBE, rev-vdW-DF2 and HSE06 are single points on the r²SCAN+rVV10 structures and lattice, and of those only rev-vdW-DF2 has dispersion. The cell keeps the untreated lattice, so a modified layer can be strained. Energies have no zero-point, thermal or spin–orbit terms, and none is a barrier."], "members": [{"member": "F", "note": "Bonds cut: 3 Si–Si and 1 Si–F. It had 1 of its 2 ligands, and took 1 from other atoms.", "r²SCAN+rVV10": 3.64, "RPBE": 2.26, "rev-vdW-DF2": 2.93, "HSE06": 3.23}, {"member": "Cl", "note": "Bonds cut: 3 Si–Si and 1 Si–Cl. It had 1 of its 2 ligands, and took 1 from other atoms.", "r²SCAN+rVV10": 3.38, "RPBE": 1.18, "rev-vdW-DF2": 2.68, "HSE06": 2.72}, {"member": "Br", "note": "Bonds cut: 3 Si–Si and 1 Si–Br. It had 1 of its 2 ligands, and took 1 from other atoms.", "r²SCAN+rVV10": 4.15, "RPBE": 2.11, "rev-vdW-DF2": 3.49, "HSE06": 3.43}, {"member": "I", "note": "Bonds cut: 3 Si–Si and 1 Si–I. It had 1 of its 2 ligands, and took 1 from other atoms.", "r²SCAN+rVV10": 3.15, "RPBE": 0.83, "rev-vdW-DF2": 2.57, "HSE06": 2.28}], "agreement": {"margin": 0.03, "all methods": {"on_each_member's_sign": {"agree": 4, "disagree": 0}, "on_each_pair's_order": {"agree": 5, "disagree": 1}}, "RPBE against r²SCAN+rVV10": {"on_each_member's_sign": {"agree": 4, "disagree": 0}, "on_each_pair's_order": {"agree": 5, "disagree": 1}, "mean_difference": -1.99, "mean_absolute_difference_as_percent_of_the_mean_size": 55.4, "mean_absolute_difference_in_changes_between_members_as_percent_of_their_mean_size": 91.4}, "rev-vdW-DF2 against r²SCAN+rVV10": {"on_each_member's_sign": {"agree": 4, "disagree": 0}, "on_each_pair's_order": {"agree": 6, "disagree": 0}, "mean_difference": -0.662, "mean_absolute_difference_as_percent_of_the_mean_size": 18.5, "mean_absolute_difference_in_changes_between_members_as_percent_of_their_mean_size": 13.2}, "HSE06 against r²SCAN+rVV10": {"on_each_member's_sign": {"agree": 4, "disagree": 0}, "on_each_pair's_order": {"agree": 6, "disagree": 0}, "mean_difference": -0.665, "mean_absolute_difference_as_percent_of_the_mean_size": 18.6, "mean_absolute_difference_in_changes_between_members_as_percent_of_their_mean_size": 44.2}}}, {"quantity": "the energy to take off SiX₄(g), in eV", "methods_and_checks": ["r²SCAN+rVV10. Each value is one local removal from the lowest structure that a search found, with ligands from within 5 Å. What stays behind was only relaxed, so a value is an upper bound, and can jump by several eV between members with the atom that was within reach and how well its hole heals. All the methods share those structures, so their agreement doesn't make such a jump a trend in etching. None has been checked against a measurement. RPBE, rev-vdW-DF2 and HSE06 are single points on the r²SCAN+rVV10 structures and lattice, and of those only rev-vdW-DF2 has dispersion. The cell keeps the untreated lattice, so a modified layer can be strained. Energies have no zero-point, thermal or spin–orbit terms, and none is a barrier."], "members": [{"member": "F", "note": "Bonds cut: 3 Si–Si and 3 Si–F. It had 1 of its 4 ligands, and took 3 from other atoms. Its own record lists a doubt.", "r²SCAN+rVV10": 3.0, "RPBE": 1.83, "rev-vdW-DF2": 2.65, "HSE06": 2.77}, {"member": "Cl", "note": "Bonds cut: 3 Si–Si and 3 Si–Cl. It had 1 of its 4 ligands, and took 3 from other atoms. Its own record lists a doubt.", "r²SCAN+rVV10": 3.16, "RPBE": 0.5, "rev-vdW-DF2": 2.68, "HSE06": 2.42}, {"member": "Br", "note": "Bonds cut: 3 Si–Br and 3 Si–Si. It had 1 of its 4 ligands, and took 3 from other atoms.", "r²SCAN+rVV10": 4.28, "RPBE": 1.65, "rev-vdW-DF2": 3.92, "HSE06": 3.25}, {"member": "I", "note": "Bonds cut: 3 Si–Si and 3 Si–I. It had 1 of its 4 ligands, and took 3 from other atoms.", "r²SCAN+rVV10": 3.31, "RPBE": -0.16, "rev-vdW-DF2": 2.79, "HSE06": 2.03}], "agreement": {"margin": 0.03, "all methods": {"on_each_member's_sign": {"agree": 3, "disagree": 1}, "on_each_pair's_order": {"agree": 2, "disagree": 4}}, "RPBE against r²SCAN+rVV10": {"on_each_member's_sign": {"agree": 3, "disagree": 1}, "on_each_pair's_order": {"agree": 2, "disagree": 4}, "mean_difference": -2.48, "mean_absolute_difference_as_percent_of_the_mean_size": 72.2, "mean_absolute_difference_in_changes_between_members_as_percent_of_their_mean_size": 173.7}, "rev-vdW-DF2 against r²SCAN+rVV10": {"on_each_member's_sign": {"agree": 4, "disagree": 0}, "on_each_pair's_order": {"agree": 5, "disagree": 0, "too_close_to_tell": 1}, "mean_difference": -0.428, "mean_absolute_difference_as_percent_of_the_mean_size": 12.4, "mean_absolute_difference_in_changes_between_members_as_percent_of_their_mean_size": 15.8}, "HSE06 against r²SCAN+rVV10": {"on_each_member's_sign": {"agree": 4, "disagree": 0}, "on_each_pair's_order": {"agree": 3, "disagree": 3}, "mean_difference": -0.82, "mean_absolute_difference_as_percent_of_the_mean_size": 23.9, "mean_absolute_difference_in_changes_between_members_as_percent_of_their_mean_size": 86.2}}}]}